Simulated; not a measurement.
{"formula": "BiAl2Te4", "space_group": "I4/m", "property": "refractive index and optical absorption", "method": {"name": "r²SCAN+rVV10 by independent particles, moved to HSE06's gap, without excitons, local fields, phonons or spin–orbit coupling", "program": "dft", "known_error": "In our test on PbTe, whose gap spin–orbit coupling nearly closes, this method falsely made it a solar cell of 28% efficiency."}, "notes": ["In a magnet one shift for all transitions is crude, and those within an ion's own shell, which colour many such crystals, are missing. With Bi, spin–orbit coupling could lower the edge by anything from almost nothing to about 1.2 eV, and no value from this spectrum is corrected for that. If p, d or f levels of Bi and Te form a band edge, spin–orbit coupling mixes them, which can brighten a weak or forbidden transition, though not one that parity forbids, and can shrink the spread between polarisations.", "Spin–orbit coupling, which is left out, may change the gap and this spectrum.", "The onsets share the error of HSE06's gap. We have no test on such magnets, and in our tests on 44 magnetic insulators of 3d metals HSE06 missed the measured gap by 0.7 eV on average.", "The remaining notes are on the crystal's structure and ground state.", "The ground state's two gaps alone don't show whether spin–orbit coupling has inverted the bands.", "Without spin–orbit coupling, the gap in r²SCAN+rVV10 of a compound of Pb, Bi or Po can be far wider than the real one, as it is in PbTe and Bi₂Te₃.", "With spin–orbit coupling a gap in r²SCAN+rVV10 is usually too narrow, unless the bands are inverted, so it needn't be nearer the real one than the gap without.", "r²SCAN+rVV10 can choose the wrong magnetic order, or give one to a crystal that really has none."], "caution": "Some of these results are doubtful; see the notes after them.", "structure": {"cell": {"a": 8.258, "c": 6.788}, "sites": [["Bi", "2a", 0, 0, 0], ["Al", "4d", 0, 0.5, 0.25], ["Te", "8h", 0.1828, 0.3371, 0]], "relaxed_in": "r²SCAN+rVV10", "starting_structure": "a calculated one from the Alexandria database"}, "values": {"refractive_index_at_long_wavelengths": 3.15, "electronic_permittivity": 9.91, "refractive_index_at_589_nm": 3.41, "refractive_index_at_589_nm_by_polarisation": {"across c": 3.63, "along c": 2.94}, "birefringence_at_long_wavelengths": 0.456, "birefringence_at_589_nm": 0.758, "abbe_number": null, "onset_of_direct_absorption_at_1_per_μm_eV": 1.4, "onset_above_band_gap_eV": 0.21, "onset_of_direct_absorption_at_10_per_μm_eV": 2.65, "direct_absorption_at_589_nm_per_μm": 4.0, "efficiency_of_an_ideal_solar_cell_0.5_μm_thick_by_direct_absorption_percent": 26.9}, "ground_state": {"method": "r²SCAN+rVV10", "program": "dft", "energy_above_hull_meV_per_atom": 85, "magnetic_order": "antiferromagnetic"}, "notes_on_the_results": {"notes": ["Spin–orbit coupling takes much of r²SCAN+rVV10's gap, so this spectrum, which lacks it, may be far from the real one.", "Every transition is moved up by 0.34 eV, which makes the least direct gap 1.35 eV, as in HSE06. The band gap in HSE06 is 1.19 eV, and without phonons nothing is absorbed between the two.", "The transition across r²SCAN+rVV10's least direct gap is weak: its Kane energy 2|p|²/m is 0.09 eV, as a mean over polarisations (0.00 across c and 0.26 along c). The first transition at that point whose mean Kane energy is 1 eV or more lies 1.48 eV higher.", "Some polarisation reaches 1 per μm at 1.37 eV, and at 1.49 eV all of them do, a spread of 0.12 eV. By axis, it is first reached at 1.45 eV across c and 1.37 eV along c.", "Up to 8 eV, the mean ε₂, smoothed by 0.1 eV, has peaks of 3.1 at 1.7 eV and 17 at 3.3 eV.", "Light of 589 nm lies above the direct gap, so the index there is the real part of a complex one, which we haven't tested and which can change fast with the wavelength. The mean index rises by 0.8031 from 656 to 486 nm, for an Abbe number of 3.0, which doesn't count, since the crystal absorbs at or near those wavelengths.", "Sunlight (AM1.5G) offers 40.2 mA/cm² above the band gap of 1.19 eV, of which a film 500 nm thick on a mirror, with no reflection at its front, absorbs 32.7 by direct transitions. With only the radiative loss of a perfect absorber with that gap, a film's efficiency would be 26.9%.", "The order of its spins splits polarisations that the given structure makes alike, so the spread of the onsets is unsure, and the birefringence may owe something to that order.", "The remaining notes are on the crystal's structure and ground state.", "The crystal lies 85 meV per atom above another structure of this formula, one built by analogy with a form of BiAl₂Se₄, in space group P4/nnc.", "A non-collinear magnetic order, of which none was calculated, is likely to be lower."]}, "run_times": {"this_property": ["HSE06 single point with band energies (14 atoms, 18 k-points, bands at 10 k-points, spin-polarised): 70 s on 16 vCPUs (Intel Xeon).", "r²SCAN+rVV10 single point with independent-particle optics (14 atoms, 108 k-points, 165 bands, k·p interpolation between the k-points, spin-polarised): 98 s on 16 vCPUs (Intel Xeon).", "r²SCAN+rVV10 single point with independent-particle optics (14 atoms, 108 k-points, 1 k-point for the optics, 24 empty bands, spin-polarised): 49 s on 16 vCPUs (Intel Xeon).", "Together these used 58 vCPU-minutes."]}}